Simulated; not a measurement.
{"formula": "AuAsO3", "space_group": "C2/m", "property": "electronic permittivity and Born charges", "method": {"name": "HSE06 perturbation theory, with the ions held, on the structure from r²SCAN", "program": "dft", "known_error": "In our tests of HSE06 on 19 crystals without moments, the electronic permittivity was typically 2% from the measured one, and at worst 35% too low."}, "notes": ["HSE06, or a U, can also open a gap in a crystal that is really a metal, and an insulator's response then doesn't apply to it.", "The structure's stability wasn't tested in HSE06.", "The remaining notes are on the crystal's structure and ground state.", "The ground state's two gaps alone don't show whether spin–orbit coupling has inverted the bands."], "caution": "Some of these results are doubtful; see the notes after them.", "values": {"electronic_permittivity": null, "refractive_index": null, "principal_refractive_indices": null, "birefringence": null, "reflectance_below_the_gap": null, "electronic_polarisability_Å3_per_formula_unit": null, "electronic_permittivity_tensor": null, "born_charges_e": null}, "structure": {"cell": {"a": 4.976, "b": 8.406, "c": 6.325, "beta": 104.47}, "sites": [["Au", "4g", 0, 0.1719, 0], ["As", "4h", 0, 0.3397, 0.5], ["O", "4i", 0.4386, 0, 0.6721], ["O", "8j", 0.1333, 0.1871, 0.3377]], "relaxed_in": "r²SCAN", "starting_structure": "a calculated one from the Open Quantum Materials Database"}, "ground_state": {"method": "r²SCAN", "program": "dft", "energy_above_hull_meV_per_atom": 57, "magnetic_order": "none"}, "notes_on_the_results": {"notes": ["The numbers that follow are only as calculated, and are too unsure to count as results. The response to a field didn't converge with the k-points of our usual mesh, and no finer one was run.", "Electronic permittivity ε∞, with the ions held: 4.91 along b, and from 4.48 to 4.89 in the plane of a and c, with a mean of 4.76. Well below the gap and above the vibrations, the mean gives a refractive index of 2.183, and the birefringence is 0.099.", "Born charges in e, as means over directions: Au +1.24 (principal values +0.76, +0.83 and +2.14), As +4.59 (principal values +3.74, +5.01 and +5.03), O1 −1.72 (principal values −2.51, −1.33 and −1.31), O2 −2.06 (principal values −2.62, −2.43 and −1.13).", "The crystal has no gap in r²SCAN, and a separate run found one of 0.34 eV in HSE06. Band gap in HSE06, with spin–orbit coupling: 0.29 eV, against 0.34 eV without it.", "Where the gap without exact exchange is narrow or closed, as it is here, HSE06's electronic permittivity can be far off.", "The remaining notes are on the crystal's structure and ground state.", "The ground state's bands, in r²SCAN, touch or overlap only slightly, and that functional can close a real gap."]}, "run_times": {"this_property": ["HSE06 single point (10 atoms, 63 k-points): 13 s on 16 vCPUs (AMD EPYC).", "HSE06 DFPT permittivity and Born charges with their ground state (10 atoms, 63 k-points): 12 min on 16 vCPUs (AMD EPYC).", "Together these used 3.3 vCPU-hours."]}}